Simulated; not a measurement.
{"formula": "LaIrAl11", "space_group": "C2/m", "property": "electric field gradients and quadrupole couplings", "method": {"name": "r²SCAN", "program": "dft", "known_error": "These runs use's own PAW data, which differ from the ground state's."}, "notes": ["The gradients are for atoms at rest. Vzz is the tensor's principal value of largest size. A coupling is the size of eQVzz/h, for the isotope's tabulated quadrupole moment Q (Stone, IAEA, INDC(NDS)-0833, 2021). A site's number counts its element's sites in the structure's order.", "Spin–orbit coupling is left out, which can move the gradients at and beside Ir. In our tests it moved some heavy elements' by next to nothing, and Bi's in Bi₂Se₃ by over half."], "caution": "Some of these results are doubtful; see the notes after them.", "structure": {"cell": {"a": 5.185, "b": 12.668, "c": 7.233, "beta": 110.4}, "sites": [["La", "2a", 0, 0, 0], ["Ir", "2d", 0, 0.5, 0.5], ["Al", "2c", 0, 0, 0.5], ["Al", "4e", 0.25, 0.25, 0], ["Al", "8j", 0.1114, 0.3893, 0.2321], ["Al", "8j", 0.1837, 0.175, 0.3597]], "relaxed_in": "r²SCAN", "starting_structure": "a calculated one from the Alexandria database"}, "values": {"sites": {"La": {"Vzz_1e21_V_per_m2": -2.62, "asymmetry": 0.24, "isotope": "139La", "quadrupole_coupling_size_MHz": 13.1, "highest_NQR_line_MHz": 2.78}, "Ir": {"Vzz_1e21_V_per_m2": 2.86, "asymmetry": 0.47, "Vzz_axis": "at 44° to its shortest bond (to Al)", "isotope": "191Ir", "quadrupole_coupling_size_MHz": 56.5, "highest_NQR_line_MHz": 29.2}, "Al1": {"Vzz_1e21_V_per_m2": -2.22, "asymmetry": 0.47, "isotope": "27Al", "quadrupole_coupling_size_MHz": 7.85, "highest_NQR_line_MHz": 2.27}, "Al2": {"Vzz_1e21_V_per_m2": 1.4, "asymmetry": 0.16, "isotope": "27Al", "quadrupole_coupling_size_MHz": 4.95, "highest_NQR_line_MHz": 1.48}, "Al3": {"Vzz_1e21_V_per_m2": 2.04, "asymmetry": 0.56, "isotope": "27Al", "quadrupole_coupling_size_MHz": 7.23, "highest_NQR_line_MHz": 2.06}, "Al4": {"Vzz_1e21_V_per_m2": -1.47, "asymmetry": 0.78, "isotope": "27Al", "quadrupole_coupling_size_MHz": 5.2, "highest_NQR_line_MHz": 1.42}}}, "ground_state": {"method": "r²SCAN", "program": "dft", "energy_above_hull_meV_per_atom": 42, "magnetic_order": "none"}, "notes_on_the_results": {"notes": ["At Ir, a coarser mesh of k-points changes the gradient by 19%.", "By Löwdin's projections in the DFT code, Ir's d orbitals hold 8.19 electrons, and dxy + dx²−y² − (dxz + dyz)/2 − dz² is −0.05, with z along the axis of Vzz. These counts move charge from anions to cations, so they compare only between sites with like neighbours, and to about 0.03 electron. A positive imbalance makes Vzz more positive, but uneven p orbitals, which aren't counted, often outweigh it.", "The gradient at Ir is less sure than the known error says.", "At La, Al1, Al2, Al3 and Al4, a coarser mesh of k-points may change the gradient by up to a quarter, or by 0.04 × 10²¹ V/m² where it is small."]}, "run_times": {"this_property": ["r²SCAN single point with electric field gradients (13 atoms, 900 k-points): 50 s on 4 vCPUs (Intel Xeon).", "r²SCAN single point with electric field gradients on a coarser k-mesh as a check (13 atoms, 384 k-points): 27 s on 4 vCPUs (Intel Xeon).", "r²SCAN single point (13 atoms, 450 k-points): 14 s on 16 vCPUs (AMD EPYC).", "Together these used 8.9 vCPU-minutes."]}}